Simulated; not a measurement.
{"formula": "Na3PaSn2Te6", "space_group": "C2/m", "property": "Bader charges", "method": {"name": "r²SCAN+rVV10, with Bader's analysis of the density", "program": "our DFT code", "known_error": "In our tests on over 100 crystals, our DFT code's and VASP's mean charges of an element differed by 0.01 e in the median, and by about 0.3 e at most, in perchlorates, where our DFT code's match a calculation with all the electrons."}, "notes": ["A Bader charge is not an oxidation state: in a salt it's usually smaller, and in an alloy it also counts how the atoms share the space.", "Our own script averages the atoms' charges, and gives any maximum of the density on a bond between two like atoms of a non-metal or metalloid to those atoms.", "The values leave out spin–orbit coupling.", "The remaining notes are on the crystal's structure and ground state.", "Few compounds of Pa have been made, so a missing competing phase is likelier than usual.", "Without spin–orbit coupling, a narrow gap in r²SCAN+rVV10 of a compound of Sb, Te, Hg or Tl can be too wide as well as too narrow.", "With spin–orbit coupling a gap in r²SCAN+rVV10 is usually too narrow, so it needn't be nearer the real one than the gap without."], "values": {"mean_charges_e": {"Na": 0.85, "Pa": 1.9, "Sn": 0.77, "Te": -1.0}, "mean_basin_volumes_Å3": {"Na": 10.3, "Pa": 22.4, "Sn": 25.3, "Te": 46.5}}, "structure": {"cell": {"a": 7.821, "b": 13.558, "c": 7.687, "beta": 109.9}, "sites": [["Na", "2a", 0, 0, 0], ["Na", "4g", 0, 0.3266, 0], ["Pa", "2d", 0, 0.5, 0.5], ["Sn", "4h", 0, 0.1652, 0.5], ["Te", "4i", 0.2594, 0, 0.7343], ["Te", "8j", 0.2376, 0.3402, 0.7341]], "relaxed_in": "r²SCAN+rVV10", "starting_structure": "a calculated one from the Alexandria database"}, "ground_state": {"method": "r²SCAN+rVV10", "program": "our DFT code", "energy_above_hull_meV_per_atom": 0, "magnetic_order": "none"}, "run_times": {"this_property": ["Our DFT code, r²SCAN+rVV10 single point with Bader charges (12 atoms, 5×5×5 k-mesh): 20 s on 16 vCPUs (Intel Xeon)."]}}